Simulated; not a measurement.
{"property": "capture of carriers at a defect's level", "host": "β-Si₃N₄", "formula": "Si3N4", "space_group": "P6_3/m", "defect": "C on a site of N next to P on a site of Si", "symbol": "C_N–P_Si", "level": "(+1/0)", "lies_on": "site 2 of N's 2 kinds (3 Si at a mean 1.74 Å in the crystal)", "method": "Every value is calculated by DFT, and not measured, in our plane-wave PAW DFT code. Each is under its method's name: the screened hybrid HSE06; DD-r²SCAN, which is r²SCAN with a share of 1/ε∞ = 0.248 of unscreened exact exchange; the middle-range hybrid HISS; or plain r²SCAN, whose gap is too narrow. The cell has 168 sites, on r²SCAN's lattice, with one mean-value k-point and smooth cutoffs centred on 480 eV (HSE06 and HISS) and 510 eV (DD-r²SCAN and r²SCAN). Each charge's start came from a search of many sites, shapes and spins in r²SCAN and HSE06, on an earlier build. HSE06 relaxed those starts. To find two states that a downhill path joins, one charge's structure is then given the other charge and relaxed. Each method relaxed both states at those spins, and followed each along the line through the minima, with closed shells kept unpolarised. Lower electronic states were searched for at both minima's structures, and not at the other points. The points take a looser SCF tolerance than the default, which moved a test's energy by under 0.2 meV. Where the carrier leaves its orbital on the defect, the difference of the two curves is extended as a straight line. Levels have Kumagai and Oba's correction (Phys. Rev. B 89, 195205), and count from that method's own band edges. The ions beyond the cell are added, as a second vibration that a point charge displaces, to the relaxation energies, Huang–Rhys factors, light, barriers and cross-sections. Cross-sections follow Alkauskas, Yan and Van de Walle (Phys. Rev. B 90, 075202), on each method's anharmonic curves. All take HSE06's electron–phonon coupling with the bands within 26 meV of the edge, uncorrected for the cell's charge, and a point charge's Sommerfeld factor at HSE06's harmonic mean mass. That analysis is by our own code. There is no spin–orbit coupling, dispersion term, vibrational entropy or narrowing of the gap by vibrations.", "lab_check": {"result": "This kind missed most of the marks that were set before it was compared with measurements. Only its levels passed. The figures are HSE06's, mostly for Si, Ge and GaN, and no gate oxide or silicon nitride was checked.", "levels": "Passed in HSE06 and DD-r²SCAN, and missed in the other two. 55 of 57 were found, and missed by 0.13 eV on average (10% of the gap), and by up to 0.67. DD-r²SCAN's missed by 0.13, HISS's by 0.18 and r²SCAN's by 0.28. Differences within a host missed by 0.14 eV, which is 90% of their mean size, though those over 0.2 eV had the right sign in 93% of pairs. The only three in oxides (Ga₂O₃ and ZnO) were all about 0.4 eV too shallow (34 to 71% of their depth). HSE06's gaps of GaN and AlN are 8% too narrow, and the other hybrids' 5 to 16% too wide. Oxides' gaps may be further off.", "relaxation_energies": "Missed. 20 were too large by 0.17 eV on average (53% of the measured mean), as an offset and not a factor, and the other hybrids' were larger still. In GaN about 0.07 eV of that comes from how the measured ones are defined. Changes within a host were good to 28%, and those over 0.1 eV had the right sign in 96% of pairs. Ten phonon energies were 37% too low, largely as they leave out the ions beyond the cell.", "light": "Missed. All 16 energies were too low, by 0.45 eV on average (17%; DD-r²SCAN's missed by 12% and HISS's by 11%) and by up to 1.3 in ZnO, though changes over 0.2 eV within a host all had the right sign. Ten widths in GaN were within 11% on average, but their order was unreliable.", "cross_sections": "Missed badly. 30 of 44 got a value. The 16 that release under three times their relaxation energy were off by a median factor of 10, and by up to 10⁵. The other 14 were off by a median factor of about 6,000, and by up to 10¹⁰ or more, nearly all too low, as were all 7 at attractive centres.", "barriers": "Missed. The cross-sections' own had a value for only 11, which missed by 0.02 eV on average, or as much as their size. Of the 16 classical barriers on the curves, 8 were under 0.1 eV, and the rest were 0.12 to 2.3 eV. So a high barrier or a small cross-section here doesn't show that the real capture is slow."}, "known_error": "A random sample, of 69 levels of 25 defects, was repeated in HSE06 in a cell about twice as large, at one k-point. In gaps over 2 eV the levels moved by 0.3% of the gap on average, the relaxation energies by 1.5% of their mean and the barriers by 5% of theirs. In narrower gaps those were 1.3%, 7% and 27%, the last mostly in a few cases. Cross-sections typically moved under twofold, but at worst by over 10⁵ (in Ge). By the later, fuller set of those repeats, about one in nine distances between the minima, and one in seven Huang–Rhys factors, moved by 10% or more. Searching 26 crossings in all coordinates changed their barriers by about 20% of their mean, and lowered 5 by over 0.1 eV. In a small cell, VASP's HSE06 repeated 172 sums of the two relaxation energies to 0.3% of their mean in the wider gaps, and to 0.5% in the narrower. In one more it ended in another electronic state, and was 55% higher. A barrier that rests on an extended curve is rough. Searching 61 defects again, with three times the random moves, found a lower state at 7 of their 183 stable charges (4%).", "definitions": "Q is the mass-weighted distance along the straight line from the higher charge's minimum (x = 0) to the lower's (x = 1). A charge's relaxation energy is its energy at the other's structure above its own minimum. Its phonon energy is from the cell's curvature along Q about that minimum, and its Huang–Rhys factor counts the phonons in its relaxation. A barrier on the curves is the least classical energy at which the two states meet, with the carrier at its band's edge. Tunnelling or a crossing off the line can make a real activation energy far lower, and a repulsive centre's field adds to it. Marcus's is (released − λ)²/4λ, for the mean relaxation energy λ, where the two are within twofold. A capture is inverted if it releases more than the final charge's relaxation energy. Light's energies are vertical ones, between the level and that band's edge. They're given where they lie in the gap and both charges keep the carrier on the defect, and don't show that it glows. A width is at half height, for a Gaussian. It takes one vibration along the line for all those in the cell, and so is narrower than they would give wherever soft and stiff ones both take part. A cross-section is for direct capture by many phonons alone, into one final structure, and is the coefficient over √(3kT/m), with the density-of-states mass. It leaves out capture through excited or hydrogen-like states, other vibrations, Auger capture and light, so a real one can be far larger. The carrier is taken to be in its band, though many oxides trap holes by themselves. A host's atom between the sites, with an empty site beside it, has sometimes just swung aside by about 1 Å, with its bonds whole. A small v is a vacancy.", "notes_with_values_in_HSE06_unless_they_name_another_method": ["Some of these results are doubtful; see the notes after them."], "band_gap_eV": {"HSE06": 5.77, "DD-r²SCAN": 6.95, "HISS": 6.62, "r²SCAN": 4.99}, "level_above_valence_band_eV": {"HSE06": 0.95, "DD-r²SCAN": 1.58, "HISS": 1.49, "r²SCAN": 0.43}, "distance_between_the_minima_u½Å": {"HSE06": 0.92, "DD-r²SCAN": 0.93, "HISS": 0.93, "r²SCAN": 0.88}, "longest_move_of_an_atom_Å": {"HSE06": 0.08, "DD-r²SCAN": 0.09, "HISS": 0.09, "r²SCAN": 0.08}, "part_of_each_relaxation_energy_from_ions_beyond_the_cell_eV": 0.21, "states": [{"charge": 1, "net_spin_μB": 1, "structure_in_HSE06": "One C lies on a 3-fold site of N, with 1 P at 1.74 Å and 2 Si at 1.85 Å. One P lies on a 4-fold site of Si, with 3 N at 1.65 to 1.66 Å and 1 C at 1.74 Å. Those two atoms are 1.74 Å apart.", "relaxation_is_a_rough_one_from_an_extended_curve_in": "r²SCAN", "relaxation_energy_eV": {"HSE06": 0.76, "DD-r²SCAN": 0.84, "HISS": 0.87, "r²SCAN": 0.63}, "phonon_energy_meV": {"HSE06": 74, "DD-r²SCAN": 77, "HISS": 79, "r²SCAN": 71}, "Huang_Rhys_factor": {"HSE06": 9.1, "DD-r²SCAN": 9.7, "HISS": 10.0, "r²SCAN": 7.6}}, {"charge": 0, "net_spin_μB": 0, "structure_in_HSE06": "One C lies on a 3-fold site of N, with 1 P at 1.66 Å and 2 Si at 1.77 to 1.78 Å. One P lies on a 4-fold site of Si, with 1 C at 1.66 Å and 3 N at 1.68 to 1.69 Å. Those two atoms are 1.66 Å apart.", "relaxation_energy_eV": {"HSE06": 0.83, "DD-r²SCAN": 0.87, "HISS": 0.9, "r²SCAN": 0.76}, "phonon_energy_meV": {"HSE06": 81, "DD-r²SCAN": 83, "HISS": 84, "r²SCAN": 79}, "Huang_Rhys_factor": {"HSE06": 9.3, "DD-r²SCAN": 9.6, "HISS": 9.8, "r²SCAN": 8.6}}], "electron_capture": {"reaction": "C_N–P_Si(+1) + e⁻ → C_N–P_Si(0)", "centre": "attractive", "energy_released_eV": {"HSE06": 4.81, "DD-r²SCAN": 5.37, "HISS": 5.13, "r²SCAN": 4.56}, "barrier_on_the_curves_eV": {"HSE06": "over 2.5", "DD-r²SCAN": "over 2.5", "HISS": "over 2.5", "r²SCAN": "over 2.5"}, "Marcus's_barrier_eV": {"HSE06": "over 2.5", "DD-r²SCAN": "over 2.5", "HISS": "over 2.5", "r²SCAN": "over 2.5"}, "emitted_light_eV": {"HSE06": 3.99, "DD-r²SCAN": 4.5, "HISS": 4.24, "r²SCAN": 3.79}, "its_width_at_0_K_eV": {"HSE06": 0.65, "DD-r²SCAN": 0.66, "HISS": 0.67, "r²SCAN": 0.63}, "absorbed_light_that_frees_the_carrier_eV": {"HSE06": 5.58, "DD-r²SCAN": 6.21, "HISS": 6.0}, "doubts_on_the_cross_section": "In HSE06 the capture releases over three times its relaxation energy, where one vibration gives far too little, and other routes usually take over. An attractive centre often captures much faster through its hydrogen-like states.", "direct_multiphonon_cross_section_at_300_K_cm²": {"HSE06": "under 1e-24", "DD-r²SCAN": "under 1e-24", "HISS": "under 1e-24", "r²SCAN": "under 1e-24"}, "in_HSE06": {"coupling_eV_per_u½Å": 0.022, "coupling_taken_at": "C_N–P_Si(0)", "Sommerfeld_factor_at_300_K": 14.0}}, "hole_capture": {"reaction": "C_N–P_Si(0) + h⁺ → C_N–P_Si(+1)", "centre": "neutral", "energy_released_eV": {"HSE06": 0.95, "DD-r²SCAN": 1.58, "HISS": 1.49, "r²SCAN": 0.43}, "barrier_rests_on_an_extended_curve_in": "HSE06 and r²SCAN", "barrier_on_the_curves_eV": {"HSE06": 0.01, "r²SCAN": 0.02}, "Marcus's_barrier_eV": {"HSE06": 0.01, "DD-r²SCAN": 0.15, "HISS": 0.11, "r²SCAN": 0.03}, "emitted_light_eV": {"HSE06": 0.19, "DD-r²SCAN": 0.74, "HISS": 0.62}, "absorbed_light_that_frees_the_carrier_eV": {"HSE06": 1.78, "DD-r²SCAN": 2.45, "HISS": 2.39, "r²SCAN": 1.2}, "direct_multiphonon_cross_section_at_300_K_cm²": {"HSE06": 1.2e-14, "DD-r²SCAN": 1.1e-15, "HISS": 2.6e-15, "r²SCAN": 9.3e-15}, "its_range_among_the_hybrids_in_decades": 1.0, "in_HSE06": {"coupling_eV_per_u½Å": 0.089, "coupling_taken_at": "C_N–P_Si(+1)", "Sommerfeld_factor_at_300_K": 1.0, "coefficient_at_300_K_cm³_per_s": 1.4e-07, "cross_section_cm²": {"150 K": 1.8e-14, "450 K": 1e-14}, "its_activation_energy_near_300_K_eV": -0.01}}, "agreement_between_methods": {"the_level_lies": {"in the gap's lower half": "HSE06, DD-r²SCAN, HISS and r²SCAN"}, "the_lower_barrier_on_the_curves_is": {"the hole's": "HSE06, DD-r²SCAN, HISS and r²SCAN"}, "the_electron's_capture_is": {"inverted": "HSE06, DD-r²SCAN, HISS and r²SCAN"}, "the_hole's_capture_is": {"inverted": "HSE06, DD-r²SCAN and HISS", "not inverted": "r²SCAN"}, "range_of_λ_among_the_hybrids_as_percent_of_its_mean": 10}, "atoms_in_HSE06": {"orbital_that_takes_the_carrier": "By Löwdin's projections at x = 0.5 and one k-point, which can make like atoms differ, it has 66% on C1 (mostly p), and 2% on the half of the atoms that is furthest from the defect.", "bonds_and_near_distances_that_change_most_Å_from_+1_to_0": ["C1–P1 1.741 → 1.662", "Si2–C1 1.850 → 1.774", "Si1–C1 1.847 → 1.784", "N1–P1 1.652 → 1.684", "N3–P1 1.659 → 1.690", "Si2–N4 1.714 → 1.740"], "columns": "atom | place at x = 0, in Å from the defect's middle | move to x = 1, in Å | moments at x = 0 and 1, in μB | Bader charges likewise", "nearest_atoms": ["C1 | 0.01 -0.48 0.72 | 0.01 -0.01 0.00 | 0.58 0.00 | -2.14 -2.73", "P1 | -0.01 0.48 -0.72 | 0.01 -0.04 0.07 | 0.07 0.00 | 3.45 3.42", "N1 | -1.34 1.46 -0.70 | 0.01 0.00 -0.01 | 0.02 0.00 | -2.30 -2.31", "N2 | 0.03 -0.45 -2.09 | 0.01 -0.01 0.01 | 0.00 0.00 | -2.31 -2.31", "N3 | 1.34 1.44 -0.68 | -0.01 0.04 -0.01 | 0.03 0.00 | -2.30 -2.32", "Si1 | -0.02 0.49 2.29 | 0.01 -0.04 -0.06 | 0.05 0.00 | 3.14 3.13", "Si2 | 0.19 -2.32 0.77 | 0.01 0.07 0.00 | 0.05 0.00 | 3.15 3.14", "N4 | -1.41 -2.94 0.79 | 0.02 0.00 0.00 | 0.01 0.00 | -2.39 -2.39"]}, "curves_in_HSE06": {"columns": "x | Q in u½Å | the cell's energy in eV above its own minimum, of C_N–P_Si(+1) | of C_N–P_Si(0). Brackets mark a point that the curve leaves out, as one charge's electrons are changing their state there or before it, and a dash one that wasn't obtained.", "points": ["-2.24 | -2.05 | 2.587 | 5.742", "-1.62 | -1.49 | 1.390 | 3.894", "-1.05 | -0.96 | 0.593 | 2.452", "-0.50 | -0.46 | 0.137 | 1.354", "0.00 | 0.00 | 0.000 | 0.619", "0.25 | 0.23 | 0.035 | 0.353", "0.50 | 0.46 | 0.140 | 0.159", "0.75 | 0.69 | 0.316 | 0.040", "1.00 | 0.92 | 0.558 | 0.000", "1.47 | 1.34 | (1.132) | 0.146", "1.94 | 1.78 | (1.742) | 0.609", "2.42 | 2.21 | – | 1.410", "2.90 | 2.66 | – | 2.612"]}, "host_crystal": {"primitive_cell_Å": ["0.0000 0.0000 -2.9061", "3.8027 -6.5865 0.0000", "-7.6055 0.0000 0.0000"], "supercell_matrix": [[0, 2, 1], [0, 1, -1], [-4, -1, 0]], "nearest_image_Å": 13.2, "means_over_directions_in_r²SCAN": {"optical_permittivity": 4.02, "static_permittivity": 7.75, "mean_longitudinal_optical_phonon_meV": 130}, "masses_of_one_band_and_valley_in_HSE06": {"electron": {"density_of_states": 0.71, "harmonic_mean": 0.47}, "hole": {"density_of_states": 1.0, "harmonic_mean": 0.96}}}, "notes_on_the_results": {"notes_with_values_in_HSE06_unless_they_name_another_method": ["This C_N–P_Si(+1) lies 0.06 eV above the lowest that was found at that charge, which lies on site 1 of N's 2 kinds (3 Si at a mean 1.73 Å in the crystal). The level between the two charges' lowest states, which needs a change of site, is at 1.02 eV from the valence band's edge."]}, "run_times": ["HSE06 relaxation and search for lower electronic states in our DFT code, 4 runs (168 atoms): 17 to 21 s each on one H100.", "HSE06 in our DFT code: both charges' relaxations, the points of both curves, and the searches for lower electronic states (168 atoms): 149 s on one H100.", "HSE06 relaxation of the perfect supercell, and band edges in the primitive cell, in our DFT code (168 atoms): 27 s on one H200.", "HSE06 electron–phonon couplings with the band edges in our DFT code (168 atoms): 104 s on one H100.", "DD-r²SCAN in our DFT code: both charges' relaxations, the points of both curves, and the searches for lower electronic states (168 atoms): 204 s on one H100.", "DD-r²SCAN relaxation of the perfect supercell, and band edges in the primitive cell, in our DFT code (168 atoms): 17 s on one H200.", "HISS in our DFT code: both charges' relaxations, the points of both curves, and the searches for lower electronic states (168 atoms): 186 s on one H100.", "HISS relaxation of the perfect supercell, and band edges in the primitive cell, in our DFT code (168 atoms): 37 s on one H200.", "r²SCAN in our DFT code: both charges' relaxations, the points of both curves, and the searches for lower electronic states (168 atoms): 586 s on 32 vCPUs (AMD EPYC 9755).", "r²SCAN relaxation of the perfect supercell, and band edges in the primitive cell, in our DFT code (168 atoms): 12 s on 32 vCPUs (AMD EPYC)."]}